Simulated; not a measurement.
{"formula": "YPS4", "space_group": "I4_1/acd", "property": "large polarons", "method": {"name": "r²SCAN, by Fröhlich's model and Feynman's solution of it, from the band masses, the Born charges and the vibrations at Γ", "program": "dft", "known_error": "In our tests on six simple semiconductors and halides, the electrons' coupling lay within 20% of the value that follows from measurements in five (listed by Devreese, arXiv:cond-mat/0004497) and was half of it in CuCl (whose measured phonon we took from memory), and holes, edges of d or f bands and compounds of Pb, Bi or Po weren't tested."}, "notes": ["Masses are in electron masses, at the polar phonons' energy from each band edge, and α is the Fröhlich coupling. The model leaves out short-range forces, which can trap a carrier whatever its α.", "Here k is in the reciprocal vectors of the cell that is given.", "The remaining notes are on the crystal's structure and ground state.", "The gap in r²SCAN is typically 20 to 30% too narrow, by our tests."], "caution": "The crystal's structure or ground state is in some doubt; see the notes after the results.", "values": {"electron_frohlich_coupling": 2.81, "electron_polaron_binding_meV": 89, "electron_polaron_mass_m_e": 3.2, "hole_frohlich_coupling": 2.13, "hole_polaron_binding_meV": 67, "hole_polaron_mass_m_e": 1.8, "mean_longitudinal_polar_phonon_meV": 30}, "structure": {"origin_choice": 2, "cell": {"a": 10.74, "c": 19.095}, "sites": [["Y", "8a", 0, 0.25, 0.375], ["Y", "8b", 0, 0.25, 0.125], ["P", "16e", 0.0377, 0, 0.25], ["S", "32g", 0.0661, 0.0043, 0.8391], ["S", "32g", 0.0882, 0.1133, 0.0034]], "relaxed_in": "r²SCAN", "starting_structure": "a measured one from the Crystallography Open Database"}, "ground_state": {"method": "r²SCAN", "program": "dft", "energy_above_hull_meV_per_atom": 0, "magnetic_order": "none"}, "notes_on_the_results": {"notes": ["ε∞ is 5.47 and ε₀ is 10.8, and 1/ε∞ − 1/ε₀, as a mean over directions, is 0.0901. The longitudinal polar modes that screen most lie between 19 and 74 meV. One mean stands for them only roughly.", "Electrons, at a point near k = (0.23, 0, 1): the conductivity mass is 1.6, and α uses ⟨√m⟩² = 2.0. Summed over the polar modes, α is 2.81, and with a mean phonon of 30 meV the length √(ħ/2mω) is 7.9 Å. The polaron is bound by 88.9 meV, and its mass is 3.2. With the band's anisotropy, the coupling adds to the polaron's mass, to first order, as α = 3.18 would in a round band. By direction and band, the masses run from about 1.2 to 4.6 or more, so one mass stands for them only roughly.", "Holes, at the zone-boundary point k = (0, 0, 1): the conductivity mass is 1.2, and α uses ⟨√m⟩² = 1.2, over 2 bands. Summed over the polar modes, α is 2.13, and with a mean phonon of 30 meV the length √(ħ/2mω) is 10.4 Å. The polaron is bound by 66.7 meV, and its mass is 1.8. With the band's anisotropy, the coupling adds to the polaron's mass, to first order, as α = 2.36 would in a round band. The bands' mixing, which is left out, would make the polaron heavier. By direction and band, the masses run from about 0.65 to 2.9 or more, so one mass stands for them only roughly.", "Each band within 0.12 eV of an edge is calculated out to 0.4 Å⁻¹ from it, and interpolated smoothly between the calculated directions. The conductivity mass is from the carriers' mean squared speed in those bands, by Boltzmann's weights. Their kT is set to two fifths of the phonons' energy, so that a parabolic band's current would be carried at that energy.", "For the coupling and the range of masses, a band is taken as a parabola in each direction, which understates α and the polaron's mass where it flattens further out. Where it doesn't reach the phonons' energy, the parabola is fitted where it comes nearest to that, and is rough. In the coupling, a split-off band counts by its Boltzmann factor at 300 K, or is left out if it's over 0.04 eV away and flat in some direction. A polaron's mass is the conductivity mass times the factor that Feynman's whole solution gives for the ellipsoid that best fits its band.", "The remaining notes are on the crystal's structure and ground state.", "Only estimates put some other structures of this formula higher, so one may still be lower. They rest on stored DFT results in the DFT code's r²SCAN+rVV10, shifted by a fit to the scale of the DFT code's r²SCAN. Only the shift depends on structures that a learned potential relaxed."]}, "run_times": {"this_property": ["r²SCAN DFPT Γ-point phonons, permittivity and Born charges with their ground state (48 atoms, 16 k-points, further k-points of its own for the field's response): 2.5 min on 16 vCPUs (AMD EPYC).", "r²SCAN single point with band energies, 3 runs (48 atoms, 16 k-points): from 23 s (bands at 1 k-point) to 92 s (bands at 99 k-points) on 16 vCPUs (Intel Xeon), summing to 3.3 min.", "Together these used 94 vCPU-minutes."]}}